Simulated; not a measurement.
{"material": "amorphous SiO₂/largely crystalline HfO₂ with an oxide layer of 75% Ti and 25% Pr", "family": "dipole layers between amorphous silica and largely crystalline hafnia", "design": {"dopant": "Ti", "codopant": "Pr", "share": 25}, "added_cations_1e14_per_cm2": {"Pr": 1.81, "Ti": 5.44}, "method": "Learned potentials made this structure. NEP89 quenched the two films, and PET-MAD relaxed them, and then, with every mass set to 25 u, melted the middle of the stack at 5000 K, held it at 3200 K for 4.5 ps, cooled it to 1400 K in 9 ps and then to 100 K, and relaxed it. r²SCAN in our DFT code at 500 eV (PAW, Γ point, dipole correction) then relaxed it for up to 12 steps, towards 0.12 eV/Å. Atoms tagged 0 stayed where the potentials put them, and those tagged 2 moved as one body. The undoped stacks' and crystalline oxides' values were calculated beforehand in our DFT code, with the same PAW files. A threshold shift is the vacuum step of a blank, which is the same stack with a layer of HfO₂, less this stack's. The learned potential is poor for open 4f shells, so it melted La in place of Pr, and only the DFT relaxation tells the two apart. There Pr is trivalent, with its 4f electrons held in the core, so their levels are left out of the gap.", "check_against_measurements": "This method missed its check: for six elements, differences between mean shifts were 0.32 V off, where 0.25 was allowed and predicting no change gives 0.44. That supports a large change's direction, and not its size. The other quantities are unchecked. No measured shift was compared for Pr. Measured with Ti alone, in other stacks: about +0.25 V for 1 nm of its oxide (Maeng et al., Applied Physics Letters 96, 082905, 2010).", "limits": "There is no silicon channel, gate metal or fixed charge, and the layer was put at the interface by hand. The potentials have no explicit long-range electrostatics. PET-MAD's energies favour large dipoles more than r²SCAN's do, so it probably exaggerates differences between layers. The slab's free faces can set its gap. The melt's height is fixed by an assumed volume for each oxide, which the added thickness mostly repeats.", "note": "This is one small glass. Its step scatters from glass to glass by 0.6 to 1.2 V, depending on the layer, so only the mean of many is a prediction. A state's shares are as our DFT code divides it among the atoms, and another division would give other shares.", "caution": "Some of these results are doubtful; see the notes after them.", "zero_of_the_shifts": "The blank only adds HfO₂ to HfO₂, which should shift nothing, yet its vacuum step lies 0.26 ± 0.05 V from that of the stack with no layer, for an unknown cause. So the zero of these shifts is unsure by about that much, and those from the blank were mostly more negative than the measured ones. This layer's mean shift is negative from the blank and positive from the stack with no layer, so the calculation doesn't show which way it moves a threshold.", "threshold_shift_of_all_cells_V": {"mean": -0.144, "standard_error": 0.068, "cells": 127, "mean_from_the_stack_with_no_layer": 0.122}, "left_out_of_the_mean_because": "the gap was under 0.2 eV", "r2SCAN": {"vacuum_step_hafnia_less_silica_eV": -3.578, "slab_gap_eV": 0.029, "highest_filled_state_shares": {"Si": 0.04, "O": 0.96, "Hf": 0.0, "Ti": 0.0, "Pr": 0.0}, "lowest_empty_state_shares": {"Si": 0.0, "O": 0.2, "Hf": 0.03, "Ti": 0.77, "Pr": 0.0}, "threshold_shift_V": 1.496, "largest_force_left_eV_per_angstrom": 0.065, "dopants": {"Pr": {"effective_coordination_number": 5.55, "oxygen_bond_angstrom": 2.393, "share_of_its_oxygens_on_Si": 0.4, "share_of_its_oxygens_on_Hf": 0.4}, "Ti": {"effective_coordination_number": 4.58, "oxygen_bond_angstrom": 1.891, "share_of_its_oxygens_on_Si": 0.33, "share_of_its_oxygens_on_Hf": 0.58}}, "Si_O_Si_bridges": 42, "oxygens_on_one_Si": 11, "O_O_bonds": 0}, "structure_from_the_learned_potentials": {"cell_angstrom": [10.5, 10.5, 29.0], "elements": "Si Si Si O O Si O Si O O O O O Si O Si O Si O O O Si O O Si O O O O O Si Si Si O Si Si O Si O O O O Si O Si O O O O O Si Si O O O Si Si O O O Si O O Si O O O O O O O O Hf O O O Hf O O O O O O O O O O O Hf Hf O O O O Hf O Hf Hf Hf Hf Hf O O O O Hf O Hf O Hf Hf O O O O Hf O O Hf O Hf Hf Hf O O Hf Hf O Hf Hf O O O O Hf O O O O O O O O O O O O O Ti O O O Ti O Ti Pr O Ti O Pr O O Ti O O O Ti", "tags": "10000010011110101010001000001111110011000001101000111111111011110110100012221221221222211111122111212121121212221121112221122111221221211122122111111111111111111111111", "positions_angstrom": [[4.104, 5.767, 11.884], [4.351, 6.326, 8.814], [2.448, 8.462, 7.966], [2.838, 4.144, 6.125], [7.627, 9.33, 5.268], [5.653, 1.527, 7.715], [5.054, 0.83, 9.057], [7.677, 0.293, 5.962], [6.146, 0.677, 6.396], [2.267, 3.668, 14.564], [1.508, 6.24, 14.606], [3.866, 6.201, 10.362], [3.53, 6.936, 12.871], [7.079, 5.138, 6.068], [7.28, 9.788, 10.494], [1.261, 4.443, 6.375], [9.135, 4.14, 11.083], [0.442, 7.311, 6.316], [5.834, 10.344, 12.754], [1.574, 8.473, 6.582], [0.241, 3.421, 5.574], [9.214, 2.897, 5.89], [8.094, 3.437, 13.673], [8.537, 1.519, 5.231], [8.112, 7.9, 5.898], [5.745, 7.101, 8.656], [7.882, 7.853, 7.519], [10.353, 6.924, 7.767], [0.074, 4.467, 13.154], [9.428, 10.013, 11.89], [0.042, 7.637, 9.224], [8.854, 10.059, 10.373], [9.024, 4.232, 12.731], [10.386, 6.5, 10.411], [7.291, 6.694, 8.508], [4.309, 4.074, 6.804], [4.86, 9.107, 10.557], [6.817, 6.472, 12.82], [3.362, 9.729, 8.313], [4.557, 2.524, 7.116], [8.149, 4.062, 5.506], [8.451, 0.153, 7.38], [8.473, 1.536, 8.248], [9.509, 8.831, 9.552], [4.061, 10.251, 9.709], [7.405, 5.312, 7.66], [1.494, 8.314, 9.281], [3.285, 7.091, 7.88], [7.002, 2.208, 8.318], [9.685, 7.836, 5.463], [6.142, 9.355, 11.558], [1.004, 4.72, 14.423], [7.866, 6.411, 9.968], [5.714, 5.55, 12.111], [7.822, 4.913, 16.606], [0.07, 9.869, 12.993], [2.763, 0.469, 12.465], [9.067, 1.014, 9.684], [1.155, 0.549, 12.722], [4.376, 4.826, 8.238], [3.606, 3.337, 13.559], [8.406, 5.92, 12.423], [3.434, 1.809, 13.072], [9.044, 5.733, 10.787], [0.984, 4.418, 7.995], [3.059, 0.354, 10.869], [7.395, 8.522, 15.872], [9.368, 2.627, 7.488], [0.902, 8.438, 12.858], [7.318, 6.586, 5.333], [1.026, 5.926, 5.738], [5.529, 4.662, 5.878], [1.782, 10.113, 19.771], [3.871, 6.493, 21.946], [6.358, 1.247, 23.705], [3.871, 9.993, 21.948], [6.714, 2.962, 19.647], [6.401, 6.494, 21.748], [1.154, 6.489, 21.77], [5.319, 4.773, 20.122], [6.357, 4.745, 23.703], [3.559, 1.24, 23.766], [5.313, 1.27, 19.967], [8.798, 8.241, 23.769], [1.113, 4.74, 23.726], [6.358, 8.25, 23.698], [9.128, 2.986, 21.954], [9.419, 6.62, 15.209], [6.622, 10.0, 19.65], [4.093, 8.155, 18.022], [2.544, 8.263, 19.676], [0.042, 4.734, 20.006], [4.25, 8.219, 16.114], [6.4, 10.0, 21.744], [2.41, 6.49, 23.349], [2.74, 10.066, 17.786], [1.453, 6.458, 19.577], [9.151, 4.725, 18.178], [10.245, 1.238, 22.249], [9.335, 1.217, 18.583], [7.651, 9.992, 23.333], [10.0, 8.516, 16.834], [1.155, 9.992, 21.768], [2.686, 1.415, 19.596], [0.299, 6.168, 17.82], [2.41, 2.989, 23.349], [8.291, 6.807, 18.108], [10.242, 4.738, 22.251], [8.184, 9.964, 18.14], [7.651, 6.491, 23.336], [2.41, 9.991, 23.35], [9.127, 9.989, 21.952], [10.437, 7.95, 20.033], [0.266, 10.027, 18.536], [6.402, 2.99, 21.746], [1.457, 3.068, 19.714], [2.644, 4.731, 19.905], [5.39, 3.139, 18.088], [7.65, 2.988, 23.335], [3.558, 8.24, 23.765], [4.989, 4.743, 22.23], [4.138, 4.828, 18.488], [6.718, 6.587, 19.654], [1.155, 2.985, 21.767], [3.873, 2.992, 21.95], [1.002, 10.094, 16.551], [4.243, 1.226, 18.03], [9.962, 9.896, 14.504], [4.988, 8.244, 22.227], [4.99, 1.243, 22.229], [2.893, 6.404, 18.012], [1.114, 8.242, 23.726], [8.797, 4.738, 23.767], [8.186, 2.845, 18.106], [10.244, 8.241, 22.251], [7.39, 0.673, 15.338], [0.122, 1.397, 20.17], [2.836, 3.292, 17.694], [1.114, 1.242, 23.726], [8.8, 1.237, 23.768], [7.809, 4.789, 19.683], [9.128, 6.49, 21.957], [3.557, 4.742, 23.764], [7.837, 8.326, 19.992], [7.817, 1.204, 19.969], [0.262, 2.934, 18.028], [5.32, 9.961, 18.105], [0.284, 4.3, 15.825], [7.754, 6.661, 15.9], [1.64, 8.437, 15.574], [1.756, 1.347, 15.923], [4.785, 1.323, 16.176], [2.374, 8.002, 13.791], [9.775, 0.791, 16.626], [0.426, 7.002, 16.124], [6.687, 2.977, 15.558], [3.193, 9.675, 13.439], [9.228, 8.375, 18.691], [6.678, 7.961, 12.284], [5.325, 9.886, 14.956], [6.755, 6.29, 14.417], [4.902, 3.64, 14.401], [8.568, 10.006, 15.848], [5.303, 8.214, 20.028], [5.452, 6.426, 18.07], [3.386, 4.367, 12.31], [1.485, 2.971, 16.495]]}, "structure_after_r2SCAN": {"cell_angstrom": [10.5, 10.5, 29.0], "elements": "Si Si Si O O Si O Si O O O O O Si O Si O Si O O O Si O O Si O O O O O Si Si Si O Si Si O Si O O O O Si O Si O O O O O Si Si O O O Si Si O O O Si O O Si O O O O O O O O Hf O O O Hf O O O O O O O O O O O Hf Hf O O O O Hf O Hf Hf Hf Hf Hf O O O O Hf O Hf O Hf Hf O O O O Hf O O Hf O Hf Hf Hf O O Hf Hf O Hf Hf O O O O Hf O O O O O O O O O O O O O Ti O O O Ti O Ti Pr O Ti O Pr O O Ti O O O Ti", "tags": "10000010011110101010001000001111110011000001101000111111111011110110100012221221221222211111122111212121121212221121112221122111221221211122122111111111111111111111111", "positions_angstrom": [[4.191, 5.868, 11.846], [4.351, 6.326, 8.814], [2.448, 8.462, 7.966], [2.838, 4.144, 6.125], [7.627, 9.33, 5.268], [5.653, 1.527, 7.715], [5.09, 0.822, 9.054], [7.677, 0.293, 5.962], [6.146, 0.677, 6.396], [2.289, 3.813, 14.453], [1.568, 6.385, 14.398], [3.857, 6.274, 10.35], [3.738, 7.075, 12.848], [7.079, 5.138, 6.068], [7.353, 9.779, 10.407], [1.261, 4.443, 6.375], [9.15, 4.144, 11.002], [0.442, 7.311, 6.316], [5.928, 10.455, 12.597], [1.574, 8.473, 6.582], [0.241, 3.421, 5.574], [9.214, 2.897, 5.89], [8.127, 3.449, 13.576], [8.537, 1.519, 5.231], [8.112, 7.9, 5.898], [5.745, 7.101, 8.656], [7.882, 7.853, 7.519], [10.353, 6.924, 7.767], [0.085, 4.504, 13.083], [9.509, 10.087, 11.85], [0.08, 7.636, 9.208], [8.922, 10.083, 10.328], [9.048, 4.254, 12.639], [10.434, 6.509, 10.405], [7.291, 6.694, 8.508], [4.309, 4.074, 6.804], [4.9, 9.102, 10.514], [6.889, 6.533, 12.736], [3.362, 9.729, 8.313], [4.557, 2.524, 7.116], [8.149, 4.062, 5.506], [8.451, 0.153, 7.38], [8.473, 1.536, 8.248], [9.572, 8.846, 9.538], [4.092, 10.247, 9.677], [7.405, 5.312, 7.66], [1.53, 8.307, 9.298], [3.285, 7.091, 7.88], [7.002, 2.208, 8.318], [9.685, 7.836, 5.463], [6.205, 9.394, 11.459], [1.028, 4.874, 14.303], [7.897, 6.437, 9.954], [5.799, 5.602, 12.018], [7.985, 5.096, 16.453], [0.222, 10.009, 12.873], [2.877, 0.621, 12.415], [9.111, 1.047, 9.671], [1.266, 0.73, 12.638], [4.376, 4.826, 8.238], [3.675, 3.49, 13.506], [8.459, 5.938, 12.361], [3.562, 1.962, 13.003], [9.09, 5.738, 10.718], [0.984, 4.418, 7.995], [3.141, 0.405, 10.84], [7.55, 8.745, 15.667], [9.368, 2.627, 7.488], [1.095, 8.612, 12.723], [7.318, 6.586, 5.333], [1.026, 5.926, 5.738], [5.529, 4.662, 5.878], [2.019, 10.305, 19.532], [4.211, 6.722, 21.736], [6.698, 1.476, 23.495], [4.211, 10.222, 21.738], [6.989, 3.187, 19.419], [6.74, 6.723, 21.538], [1.493, 6.718, 21.559], [5.626, 4.997, 19.911], [6.697, 4.974, 23.492], [3.899, 1.468, 23.556], [5.594, 1.486, 19.77], [9.138, 8.47, 23.558], [1.453, 4.969, 23.515], [6.698, 8.479, 23.488], [9.468, 3.215, 21.744], [9.5, 6.828, 15.046], [6.897, 10.214, 19.432], [4.336, 8.364, 17.81], [2.834, 8.474, 19.496], [0.358, 4.96, 19.823], [4.458, 8.391, 15.919], [6.74, 10.229, 21.534], [2.75, 6.72, 23.139], [2.977, 10.24, 17.587], [1.733, 6.669, 19.378], [9.399, 4.915, 17.89], [10.585, 1.467, 22.038], [9.595, 1.442, 18.383], [7.991, 10.22, 23.123], [10.156, 8.736, 16.636], [1.495, 10.22, 21.558], [2.942, 1.61, 19.395], [0.525, 6.423, 17.655], [2.75, 3.218, 23.138], [8.521, 7.028, 17.903], [10.582, 4.967, 22.041], [8.419, 10.18, 17.925], [7.991, 6.72, 23.125], [2.75, 10.22, 23.139], [9.467, 10.218, 21.742], [10.753, 8.214, 19.836], [0.494, 10.249, 18.306], [6.742, 3.218, 21.536], [1.741, 3.298, 19.498], [2.95, 4.955, 19.743], [5.619, 3.341, 17.89], [7.99, 3.217, 23.125], [3.898, 8.47, 23.555], [5.329, 4.972, 22.019], [4.394, 5.044, 18.296], [7.011, 6.797, 19.43], [1.495, 3.214, 21.556], [4.213, 3.221, 21.74], [1.181, 10.287, 16.317], [4.465, 1.403, 17.851], [10.192, 10.062, 14.414], [5.328, 8.473, 22.017], [5.33, 1.472, 22.018], [3.146, 6.608, 17.831], [1.454, 8.471, 23.516], [9.137, 4.967, 23.556], [8.406, 3.032, 17.868], [10.584, 8.47, 22.041], [7.553, 0.896, 15.217], [0.409, 1.603, 19.968], [3.026, 3.538, 17.547], [1.454, 1.471, 23.516], [9.14, 1.466, 23.557], [8.108, 4.991, 19.448], [9.468, 6.719, 21.746], [3.897, 4.971, 23.554], [8.128, 8.552, 19.802], [8.094, 1.424, 19.769], [0.468, 3.142, 17.88], [5.57, 10.167, 17.907], [0.368, 4.523, 15.758], [7.856, 6.863, 15.761], [1.832, 8.557, 15.462], [2.02, 1.527, 15.815], [4.975, 1.519, 16.004], [2.547, 8.156, 13.685], [9.991, 1.022, 16.421], [0.551, 7.194, 15.929], [6.789, 3.17, 15.457], [3.317, 9.868, 13.432], [9.499, 8.589, 18.489], [6.747, 8.032, 12.238], [5.528, 10.087, 14.791], [6.821, 6.383, 14.336], [4.921, 3.844, 14.395], [8.728, 10.223, 15.706], [5.611, 8.433, 19.834], [5.719, 6.645, 17.867], [3.427, 4.504, 12.268], [1.675, 3.159, 16.331]]}, "notes_on_the_results": {"known_limit": "Where our DFT code holds a lanthanide's 4f shell in the core, it uses pslibrary's PAW files with an added f projector. That projector was set by agreement with VASP, so a repeat in VASP isn't wholly independent. "}, "run_times": ["melt and quench of 2 cells with the learned potential PET-MAD, 64 runs (167 atoms): 2,218 to 6,392 s each on 4 vCPUs (AMD EPYC, Intel Xeon).", "r²SCAN relaxation in our DFT code, 128 runs (167 atoms): 130 to 1,013 s each on 16 vCPUs (AMD EPYC, Intel Xeon).", "HSE06 single point in our DFT code, 4 runs (167 atoms): 500 to 757 s each on 16 vCPUs (AMD EPYC)."]}